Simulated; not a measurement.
{"formula": "Mn2Ir6B", "space_group": "Fm-3m", "property": "Mössbauer parameters", "of": {"nucleus": "193Ir"}, "method": {"name": "r²SCAN", "program": "dft", "known_error": "These runs use the DFT code's usual PAW data, as the ground state did."}, "notes": ["The hyperfine field rests on the calculated magnetic order, leaves out its orbital and dipolar parts, which can be as large, and isn't given as a value. It has hardly been tested at this nucleus, and may be several times off.", "Spin–orbit coupling is left out, which can move the gradients at and beside Ir. In our tests it moved some heavy elements' by next to nothing, and Bi's in Bi₂Se₃ by over half.", "The gradients are those of the magnetic state, whose order, uneven filling of the orbitals or slight distortion can give a site a gradient or an asymmetry that the structure's symmetry forbids.", "A range runs over a site's atoms, which the magnetic state makes differ.", "The remaining notes are on the crystal's structure and ground state.", "r²SCAN can give a metal moments that are too large, or that the real one lacks, and can choose the wrong order."], "structure": {"cell": {"a": 7.885}, "sites": [["Mn", "8c", 0.25, 0.25, 0.25], ["Ir", "24e", 0.2603, 0, 0], ["B", "4a", 0, 0, 0]], "relaxed_in": "r²SCAN", "starting_structure": "a calculated one from the Alexandria database"}, "values": {"sites": {"Ir": {"isomer_shift_mm_per_s": 0.06, "quadrupole_splitting_mm_per_s": {"from": -2.05, "to": -1.6}, "Vzz_1e21_V_per_m2": {"from": -13.3, "to": -10.4}, "asymmetry": {"from": 0.0, "to": 0.14}, "Vzz_axis": "along ⟨100⟩ (towards a neighbouring B)", "contact_hyperfine_field_T": null}}}, "ground_state": {"method": "r²SCAN", "program": "dft", "energy_above_hull_meV_per_atom": 35, "magnetic_order": "antiferromagnetic"}, "notes_on_the_results": {"notes": ["The parameters are for atoms at rest. Velocities are for the γ ray of 73 keV. The splitting has the sign of eQVzz, for the ground level's tabulated quadrupole moment Q of +751 mb (Stone, IAEA, INDC(NDS)-0833, 2021).", "At Ir the calculation gives a contact hyperfine field of size 0.0 to 41.1 T.", "By Löwdin's projections in the DFT code, Ir's d orbitals hold 7.96 electrons, and dxy + dx²−y² − (dxz + dyz)/2 − dz² is +0.22, with z along the axis of Vzz. These counts move charge from anions to cations, so they compare only between sites with like neighbours, and to about 0.03 electron. A positive imbalance makes Vzz more positive, but uneven p orbitals, which aren't counted, often outweigh it.", "The isomer shift is against Ir metal, from the density at the nucleus by a straight line that is fitted to the measured shifts of 7 sites. So few sites make the known error itself unsure, and five of them are complex ions, which we calculated in salts of our own choice."]}, "run_times": {"this_property": ["r²SCAN single point with electric field gradients (18 atoms, 768 k-points, spin-polarised): 2.2 min on 16 vCPUs (Intel Xeon).", "r²SCAN single point with electric field gradients on a coarser k-mesh as a check (18 atoms, 392 k-points, spin-polarised): 2.1 min on 4 vCPUs (Intel Xeon).", "r²SCAN single point (18 atoms, 392 k-points, spin-polarised): 54 s on 16 vCPUs (AMD EPYC).", "Together these used 58 vCPU-minutes."]}}